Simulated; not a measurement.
{"formula": "Rb2NpS4", "space_group": "I4/mmm", "property": "relaxed structure and formation energy", "method": {"name": "r²SCAN+rVV10", "program": "dft", "known_error": "On compounds of Pa to Cm in our tests, with or without rVV10, it missed over 50 measured formation enthalpies by 0.07 to 0.08 eV per atom and 147 volumes by 2.2% on average."}, "notes": ["A learned potential took the relaxation's first steps, and DFT finished it. No distortion of lower symmetry was looked for, except any that an order of spins or orbitals brings, so the crystal may be unstable against one.", "The values with spin–orbit coupling rest on a further run, with no atom moved and the spins started along c. All the others leave it out. With Pa to Cm we haven't tested the coupling's effect on the formation energy against measurement, and it can differ much between functionals and between programs.", "The hull is built from a list of measured and predicted phases of these elements, in the same method. Most of those were relaxed by a learned potential and then loosely by DFT, which in a few left the potential's cell as it was.", "In our tests the cohesive energies of Th to Cm missed by up to 1 eV per atom.", "A label such as S1 counts that element's sites, in the structure's order.", "The formation energy is relative to bcc Rb, α-Np and orthorhombic S₈.", "Our list of phases has no other structure of this formula, so none was compared.", "A partly filled 5f shell has several states in r²SCAN, and a calculation can end in one that is up to 0.1 eV per atom above the lowest, with another gap and another ranking of the magnetic orders.", "The moments on neptunium are the spins alone, without the orbital moment, which opposes the spin and is usually as large or larger. The real moments on neptunium, and their order, may be quite different, or they may vanish.", "Neptunium has no stable isotope, so this crystal is radioactive.", "Its two gaps alone don't show whether spin–orbit coupling has inverted the bands.", "With spin–orbit coupling a gap in r²SCAN+rVV10 is usually too narrow, unless the bands are inverted, so it needn't be nearer the real one than the gap without.", "r²SCAN+rVV10 can choose the wrong magnetic order, or give one to a crystal that really has none."], "values": {"formation_energy_eV_per_atom": -1.385, "energy_above_hull_meV_per_atom": 117, "cohesive_energy_eV_per_atom": 4.08, "band_gap_eV": 0.44, "gap_is_direct": true, "least_direct_gap_eV": 0.44, "density_g_per_cm3": 4.15, "volume_Å3_per_atom": 30.66, "magnetic_order": "antiferromagnetic", "kind_of_order_is_decided_in_this_method": true, "net_moment_μB_per_formula_unit": 0.0, "formation_energy_with_spin_orbit_eV_per_atom": -1.403, "band_gap_with_spin_orbit_eV": 0.11, "dimensions_of_bonding": 3, "is_polar": false, "nearest_neighbours_Å": {"Np–S": 2.44, "Rb–S": 3.34}, "neighbours": {"Rb": "9 S (1 at 3.34, 4 at 3.49 and 4 at 3.63 Å)", "Np": "6 S (2 at 2.44 and 4 at 2.56 Å) [NpS₆ octahedron]", "S1": "2 Np at 2.56 Å (180° apart) and 4 Rb at 3.49 Å", "S2": "1 Np at 2.44 Å and 5 Rb (1 at 3.34 and 4 at 3.63 Å)"}, "lowest_mixture_of_other_formulas": [{"formula": "Rb2NpS3", "space_group": "C2/m", "share_of_atoms": 0.476, "formation_energy_eV_per_atom": -1.73, "structure_is_from": "Alexandria"}, {"formula": "RbNp2S6", "space_group": "Immm", "share_of_atoms": 0.286, "formation_energy_eV_per_atom": -1.56, "structure_is_from": "OQMD"}, {"formula": "Rb2S3", "space_group": "Cmc2_1", "share_of_atoms": 0.238, "formation_energy_eV_per_atom": -0.976, "structure_is_from": "the Materials Project"}], "energy_above_that_mixture_meV_per_atom": 117}, "structure": {"cell": {"a": 5.129, "c": 16.317}, "sites": [["Rb", "4e", 0, 0, 0.3545], ["Np", "2a", 0, 0, 0], ["S", "4c", 0, 0.5, 0], ["S", "4e", 0, 0, 0.1497]], "relaxed_in": "r²SCAN+rVV10", "before_relaxation": {"source": "a calculated one from the Alexandria database", "space_group": "I4/mmm", "cell": {"a": 5.176, "c": 16.669}, "sites": [["Rb", "4e", 0, 0, 0.3541], ["Np", "2a", 0, 0, 0], ["S", "4c", 0, 0.5, 0], ["S", "4e", 0, 0, 0.1472]]}}, "notes_on_the_results": {"notes": ["Through its 6 S, Np shares corners with 4 Np (Np–S–Np 180°). That count leaves out Rb.", "The relaxed crystal is itself among the listed phases, one from Alexandria.", "Its gap is called direct or indirect in the zone of the magnetic cell, which is twice as large as the crystal's primitive cell and folds its bands. r²SCAN puts the filled 5f levels of neptunium too high and the empty ones too low, so the real gap may be much wider than r²SCAN's."]}, "run_times": {"relaxation_and_ground_state": ["The learned potential PET-OMat, first guess at the structure, which DFT may not use (7 atoms): 7 s on 4 vCPUs (AMD EPYC).", "r²SCAN+rVV10 single point, 5 runs (7 atoms): from 12 s (243 k-points, light settings) to 22 s (75 k-points, spin-polarised) on 4 vCPUs (AMD EPYC), summing to 88 s.", "r²SCAN+rVV10 single point, 10 runs (spin-polarised): from 8 s (7 atoms, 400 k-points) to 96 s (14 atoms, 128 k-points, light settings) on 16 vCPUs, summing to 6.1 min.", "r²SCAN+rVV10 relaxation, 2 runs (7 atoms, spin-polarised): 20 s (100 k-points, 5 steps) and 23 s (200 k-points, 2 steps) on 16 vCPUs.", "r²SCAN+rVV10 single point with band energies, 3 runs (14 atoms, spin-polarised): from 21 s (200 k-points, bands at 44 k-points) to 63 s (200 k-points, bands at 59 k-points) on 16 vCPUs, summing to 1.9 min.", "r²SCAN+rVV10+SOC single point with band energies, 2 runs (14 atoms, 36 k-points): 83 s (bands at 11 k-points) and 10 min (with a search for the band edges over many further k-points) on 16 vCPUs.", "Together these used 5.5 vCPU-hours."]}}